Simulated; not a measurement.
{"formula": "Ce3Sn", "space_group": "Pm-3m", "property": "magnetic ordering temperature, exchange couplings and magnons", "method": {"name": "r²SCAN linear response, with a classical Monte Carlo", "program": "The DFT code and UppASD 6.0.2"}, "notes": ["The spins are turned slightly, with all the electrons free to relax, and the energy is mapped on E = −Σ J e·e over pairs of unit vectors, so a positive J favours parallel spins.", "The response is on a k-mesh of 686 points, with 52 empty bands and a smearing of 0.1 eV.", "The Curie–Weiss temperature is much rougher than an ordering temperature, and can have the wrong sign where couplings compete.", "The remaining notes are on the crystal's structure and ground state.", "r²SCAN leaves the 4f electron of trivalent Ce at the Fermi level, which can make an insulator a metal. A partly filled 4f shell has several states in r²SCAN, and a calculation can end in one that is up to 0.1 eV per atom above the lowest.", "r²SCAN can give a metal moments that are too large, or that the real one lacks, and can choose the wrong order."], "caution": "Some of these results are doubtful; see the notes after them.", "values": {"curie_temperature_K": null}, "structure": {"cell": {"a": 4.874}, "sites": [["Ce", "3c", 0, 0.5, 0.5], ["Sn", "1a", 0, 0, 0]], "relaxed_in": "r²SCAN", "starting_structure": "a measured one from the Crystallography Open Database"}, "ground_state": {"method": "r²SCAN", "program": "dft", "energy_above_hull_meV_per_atom": 0, "magnetic_order": "ferromagnetic"}, "notes_on_the_results": {"notes": ["Because of the f moments of Ce, none of the figures below is given as a value.", "In this calculation it is a metal. Its spins are Ce 1.67 μB, with what they induce around them. The moment on Sn (0.11 μB) counts as induced, and not as a spin. Spin–orbit coupling is left out, and the functional describes the f moments of Ce badly, so what follows may be far from the truth.", "The chief couplings in meV, each with the first atom's number of such neighbours: Ce–Ce +40.5 (8 at 3.45 Å), −14.0 (2 at 4.87 Å), +2.1 (4 at 4.87 Å), −2.1 (16 at 5.97 Å), −7.5 (8 at 6.89 Å), +3.1 (4 at 6.89 Å), +0.8 (16 at 7.71 Å).", "All of one atom's couplings add up to: Ce +239 meV. The model fades them out between 7 and 14 Å, and each sum is of the faded ones, though the chief couplings are given whole.", "In the model this order is stable against every small turn, so no spiral, canting or other order lies lower.", "In a classical Monte Carlo (UppASD) it orders at 518 K, against 926 K in mean field. Couplings that oppose this order cancel 35% of those that favour it. The Monte Carlo's figure is sensitive to errors in that share. The Curie–Weiss temperature is +926 K.", "Magnons, by UppASD's linear spin-wave theory without anisotropy: their band is 557 meV wide, and the stiffness D of ħω = Dq² is 171 meV Å². That is an exchange stiffness A of 3.0 pJ/m. The higher magnons would be broadened by the electrons' spin flips."]}, "run_times": {"this_property": ["r²SCAN single point (4 atoms, 128 k-points, spin-polarised, light settings): 21 s on 4 vCPUs (AMD EPYC).", "r²SCAN single point with exchange couplings (4 atoms, 686 k-points, spin-polarised): 2.6 min on 16 vCPUs (AMD EPYC).", "UppASD, classical Heisenberg Monte Carlo temperature scan with the model's ground state and spin waves (3 spins and 426 couplings per cell, supercells of some thousands of spins): 38 s on 16 vCPUs (AMD EPYC).", "Together these used 53 vCPU-minutes."]}}